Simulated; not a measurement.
{"formula": "InSe", "space_group": "P-6m2", "property": "Seebeck coefficient against doping and temperature", "of": {"carriers": "holes"}, "method": {"name": "Boltzmann equation at a constant relaxation time, on r²SCAN's bands with spin–orbit coupling and without rVV10", "program": "The DFT code and BoltzTraP2 26.3.1", "known_error": "In our tests on 18 doped crystals with gaps under 1 eV in r²SCAN, it missed 76 measured coefficients by 24 μV/K in the median, and nine in ten by under 100. Our checks add no k-points between the lines that a note describes, so a value can occasionally be off by several times what they show, above all where many bands cross near an edge, as in a supercell."}, "notes": ["Each mass is that of one parabolic band with as many holes and the same conductivity or Seebeck coefficient. Those are of the holes alone, and count the undoped crystal's own among them.", "The values without an axis are for grains of all orientations side by side.", "While one sign of carrier conducts, the coefficient depends on how the relaxation time changes with energy, and not on its length. The second set of values has scattering in proportion to the density of states, which in doped crystals missed measurements by more, nearly always falling short, and sometimes had the wrong sign.", "The highest power factor is sought among the dopings of 10¹⁷ to 10²¹ per cm³ that give the coefficient the carriers' own sign, and leave the Fermi level within 0.5 eV of the gap.", "Doping only moves the Fermi level in the static crystal's bands, which is crude at 10²¹ per cm³. Phonon drag and polarons are left out, and whether the crystal can be so doped or so heated isn't calculated."], "caution": "Some of these results are doubtful; see the notes after them.", "structure": {"cell": {"a": 4.019, "c": 16.836}, "sites": [["In", "2g", 0, 0, 0.0827], ["In", "2h", "1/3", "2/3", 0.4173], ["Se", "2g", 0, 0, 0.342], ["Se", "2i", "2/3", "1/3", 0.158]], "relaxed_in": "r²SCAN+rVV10", "starting_structure": "a calculated one from the Materials Project"}, "values": {"net_doping_per_cm3": [1e+18, 1e+19, 1e+20, 1e+21], "seebeck_coefficient_microvolt_per_K": {"300 K": [417, 226, 78, 24], "600 K": [512, 317, 141, null], "900 K": [523, 372, 187, 56]}, "seebeck_coefficient_with_scattering_by_density_of_states_microvolt_per_K": {"300 K": [362, 174, 43, null], "600 K": [454, 260, 93, null], "900 K": [182, 310, 133, 16]}, "seebeck_coefficient_by_axis_microvolt_per_K": {"a": {"300 K": [437, 247, 98, 27], "600 K": [544, 349, 171, 53], "900 K": [474, 408, 222, 78]}, "c": {"300 K": [414, 223, 74, null], "600 K": [506, 310, 134, null], "900 K": [536, 363, 177, null]}}, "conductivity_over_relaxation_time_1e18_per_ohm_m_s": {"300 K": [0.094, 0.91, 7.2, 44], "600 K": [0.077, 0.76, 6.6, 42], "900 K": [0.07, 0.66, 6.1, 40]}, "conductivity_over_relaxation_time_by_axis_1e18_per_ohm_m_s": {"a": {"300 K": [0.019, 0.19, 1.9, 21], "600 K": [0.019, 0.19, 2.0, 21], "900 K": [0.022, 0.2, 2.0, 20]}, "c": {"300 K": [0.24, 2.3, 18, 90], "600 K": [0.19, 1.9, 16, 85], "900 K": [0.17, 1.6, 14, 81]}}, "undoped_seebeck_coefficient_microvolt_per_K": {"600 K": -296, "900 K": -208}, "undoped_seebeck_coefficient_with_scattering_by_density_of_states_microvolt_per_K": {"600 K": -672, "900 K": -458}, "undoped_seebeck_coefficient_by_axis_microvolt_per_K": {"a": {"600 K": -612, "900 K": -420}, "c": {"600 K": -19, "900 K": -8}}, "undoped_conductivity_over_relaxation_time_1e18_per_ohm_m_s": {"600 K": 0.0012, "900 K": 0.029}, "undoped_conductivity_over_relaxation_time_by_axis_1e18_per_ohm_m_s": {"a": {"600 K": 0.00082, "900 K": 0.021}, "c": {"600 K": 0.0019, "900 K": 0.044}}, "undoped_carriers_of_each_sign_per_cm3": {"600 K": 4200000000000000.0, "900 K": 1.2e+17}, "fermi_level_below_the_valence_band_top_eV": {"300 K": [-0.06, 0.0, 0.12, 0.46], "600 K": [-0.18, -0.06, 0.09, 0.46], "900 K": [-0.33, -0.15, 0.06, 0.44]}, "conductivity_mass_in_electron_masses": {"300 K": [0.3, 0.31, 0.39, 0.64], "600 K": [0.37, 0.37, 0.42, 0.67], "900 K": [0.42, 0.43, 0.46, 0.7]}, "seebeck_mass_in_electron_masses": {"300 K": [0.55, 0.56, 0.58, null], "600 K": [0.58, 0.58, 0.6, null], "900 K": [0.6, 0.6, 0.62, 0.63]}, "highest_power_factor_over_relaxation_time_1e10_W_per_m_K2_s": {"300 K": 5.4, "600 K": null, "900 K": 22}, "doping_at_that_power_factor_per_cm3": {"300 K": 3e+19, "600 K": null, "900 K": 2e+20}, "seebeck_coefficient_at_that_power_factor_microvolt_per_K": {"300 K": 147, "600 K": null, "900 K": 152}, "gap_of_these_bands_eV": 0.81}, "ground_state": {"method": "r²SCAN+rVV10", "program": "dft", "energy_above_hull_meV_per_atom": 0, "magnetic_order": "none"}, "notes_on_the_results": {"notes": ["The undoped crystal's own electrons and holes change the coefficient by 10 μV/K or more up to 10¹⁸ per cm³ at 900 K, and the second set's often at heavier doping and lower temperature too. Those values hang on the gap, and on giving electrons and holes the same relaxation time. r²SCAN usually makes a gap too narrow. HSE06 gives these bands a gap of 1.13 eV.", "The bands have a gap of 0.81 eV, against a gap of 0.83 eV without spin–orbit coupling.", "The sums count the calculated bands' states within 1.2 eV of the band edges, with BoltzTraP2's limit on the Fermi function's argument (fd._FD_XMAX) set to 60. For the second set, our script finds the mean squared velocity at each energy in bins of 0.005 meV, on up to eight randomly shifted k-meshes.", "BoltzTraP2 interpolated the bands from 119 k-points that symmetry leaves distinct, and misses further points near the edges by about 1 meV. The crystal's lattice planes lie up to 16.8 Å apart, so each k-point near a band edge was put on a line of 12 across the zone, at right angles to those planes. As a check, the sums were repeated with lines of half as many, and with a Fourier series that is smoother from one line to the next, each time with other random shifts. That changes the given tables of Seebeck coefficients and conductivities by 5% or less, with a coefficient's size taken as at least 86 μV/K and at most 500. Any that it changes by over 5%, or doesn't give, is null, as is an axis's coefficient wherever its conductivity is. So is any mass or power factor that rests on one, or itself changes by over 10%, or whose best doping isn't settled.", "The undoped values hang on the gap, and the coefficient above all on the assumption that electrons and holes have the same relaxation time. At 600 K they hold only for a perfect crystal, since a real one's defects can outnumber so few carriers. At 300 K so few carriers cross the gap that they aren't given.", "The remaining notes are on the crystal's structure and ground state.", "At its size, the gap in r²SCAN+rVV10 is typically 20 to 40% too narrow, by our tests, and can be under half the real one."]}, "run_times": {"this_property": ["r²SCAN single point, 2 runs (8 atoms): 5 s (72 k-points) and 11 s (243 k-points) on 4 vCPUs (AMD EPYC).", "r²SCAN single point with band energies, 2 runs (8 atoms, 128 k-points): 10 s (bands at 3 k-points) and 23 s (bands at 78 k-points) on 4 vCPUs (AMD EPYC).", "r²SCAN+SOC single point with band energies, 3 runs (8 atoms, 98 k-points): from 14 s (bands at 15 k-points) to 21 s (bands at 38 k-points) on 16 vCPUs (AMD EPYC), summing to 52 s.", "r²SCAN+SOC single point with band energies (8 atoms, 98 k-points, bands at 76 k-points): 4.5 min on 4 vCPUs (Intel Xeon).", "BoltzTraP2, band interpolation and Boltzmann transport, 3 runs (8 atoms, 14 bands): from 17 s to 19 s (both of those: 119 irreducible k-points) on 4 vCPUs (AMD EPYC), summing to 53 s.", "Together these used 39 vCPU-minutes."]}}